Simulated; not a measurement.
{"formula": "LaInO3", "space_group": "Pnma", "property": "point defect", "of": {"defect": "interstitial O"}, "method": {"name": "r²SCAN supercell at one k-point, searched from several starting structures in PBEsol, relaxed in VASP, given its energies by single points in our DFT code, corrected for its size, and set against HSE06's band edges", "program": "VASP 6.6.1 for the supercells' structures, with our DFT code for their energies, our DFT code for the band edges and the permittivity, and pydefect 0.10.1 for the correction", "known_error": "This sort of defect wasn't checked systematically, but donors' levels deeper than 0.1 eV were 0.4 eV from measured ones on average, and anion vacancies' 0.6 eV; formation energies were 0.5 eV off for Schottky and Frenkel pairs, nearly all in halides, and a like calculation of neutral oxygen vacancies was 0.8 eV off. All those tests but the oxygen vacancies' had VASP's energies for the supercells, and not our DFT code's. The cells weren't relaxed again in our DFT code, which would usually change the energies only slightly. A capture's relaxation and emission peak are more sensitive to that."}, "notes": ["Charges from +2 to −2 were calculated, in a supercell of 80 atoms whose images lie 11.5 Å apart. There, at one mean-value k-point, away from Γ, VASP relaxed 16 defect structures with PBEsol, and then, with r²SCAN, the best at each charge that the defect held. A relaxation stops, often at its first step in the second functional, once it is predicted to gain under 4 meV more in the first or 8 meV in the second, and that gain is counted. One that runs out of steps may have up to 50 meV left. The size correction (after Kumagai and Oba) uses a static permittivity of 22 to 28 by axis.", "The remaining notes are on the crystal's structure and ground state.", "The gap in r²SCAN is typically 20 to 30% too narrow, by our tests."], "caution": "Some of these results are doubtful; see the notes after them.", "values": {"host_band_gap_eV": 4.3, "stable_charges": [2, 1, 0, -2], "transition_levels": [{"charges": "+2/+1", "above_valence_band_eV": 0.05, "below_conduction_band_eV": 4.26}, {"charges": "+1/0", "above_valence_band_eV": 0.82, "below_conduction_band_eV": 3.49}, {"charges": "0/-2", "above_valence_band_eV": 2.28, "below_conduction_band_eV": 2.02}], "formation_energy_with_fermi_level_at_valence_band_top_eV": {"+2": 1.69, "+1": 1.74, "0": 2.56, "-1": 5.11, "-2": 7.12}, "formation_energy_with_fermi_level_in_mid_gap_eV": 2.56, "growth_for_these_energies": {"favours_the_defect": "most", "chemical_potentials_from_elements_at_0_K_eV": {"O": -1.1}, "in_equilibrium_with": ["O₂ gas at 1000 K and 1 bar"]}, "opposite_growth": {"chemical_potentials_from_elements_at_0_K_eV": {"O": -3.19}, "in_equilibrium_with": ["elemental In", "solid La₂O₃ from the Materials Project"], "adds_to_formation_energy_eV": 2.09}, "unpaired_electrons": {"+2": 0, "+1": 1, "0": 0, "-2": 0}, "capture_of_a_carrier": {"charge_before": -1, "captures": "electron", "zero_phonon_line_eV": 2.3, "relaxation_energy_eV": 1.8, "mean_phonon_energy_meV": 52, "huang_rhys_factor": 34.5, "classical_barrier_to_nonradiative_capture_eV": 0.03, "emission_peak_if_radiative_eV": null, "emission_width_at_300_K_eV": null}}, "structure": {"cell": {"a": 5.95, "b": 8.251, "c": 5.735}, "sites": [["La", "4c", 0.0533, 0.25, 0.4845], ["In", "4a", 0, 0, 0], ["O", "4c", 0.4552, 0.25, 0.6129], ["O", "8d", 0.1983, 0.5597, 0.696]], "relaxed_in": "r²SCAN", "starting_structure": "a measured one from the Crystallography Open Database"}, "ground_state": {"method": "r²SCAN", "program": "our DFT code", "energy_above_hull_meV_per_atom": 0, "magnetic_order": "none"}, "notes_on_the_results": {"notes": ["Aligned by the mean electrostatic potential, HSE06's valence-band top lies 0.64 eV below r²SCAN's, and its conduction-band bottom 0.16 eV above r²SCAN's, whose gap is 3.51 eV with the supercell's settings. Unless it is said below, a deep level stays put while those edges move, so its depth changes by that edge's shift.", "The formation energies and levels are from single points in our DFT code with r²SCAN, at the same k-point, on the structures that VASP relaxed: the perfect cell's and the defect's at charges of +2, +1, 0, −1 and −2. The elements' energies are our DFT code's too, as the chemical potentials are. The structures, the spins, the orbitals that decide which states count and the relaxation that follows a capture are VASP's. So are r²SCAN's own gap and band edges above, and the energy by which the perfect crystal traps a carrier, which therefore compares only roughly with the energies here.", "The level (0/−2) takes more than one electron at once (negative U), and there the charge −1 lies 0.28 eV higher.", "At a charge of −2, it has 2 In at 2.19 to 2.25 Å, 2 La at 2.25 to 2.34 Å and 3 O at 2.46 Å, and 2 O atoms have moved 0.7 to 0.8 Å away from it. At a charge of 0, it has 1 O at 1.53 Å. At a charge of +1, with one unpaired electron and 64% of the atoms' spin on two O, it has 1 O at 1.39 Å. At a charge of +2, it has 2 O at 1.52 Å.", "From its element at 0 K, whatever else that would form, it costs 1.10 eV less.", "At a charge of −1 the defect can capture an electron from the conduction-band bottom, which frees 2.30 eV. The atoms then move, by 4.6 amu^½ Å in mass-weighted distance, and give 1.80 eV to phonons, so the emission peaks at 0.50 eV. Of that relaxation, 0.37 eV is the correction for the cell's size, mostly for the ions' polarisation beyond it. The motion and its forces are only those within the cell. By the forces that set off that motion, the phonons' mean energy is 52 meV, and so the Huang–Rhys factor is 34. That makes the band 0.72 eV wide at half its height in the cold, and 0.83 eV at 300 K. The two states' parabolas cross 0.03 eV up, which is the classical barrier to capture without light. Any error in HSE06's gap passes into these energies. This capture is at the level (−1/−2), 2.00 eV above the valence-band top and 2.30 eV below the conduction-band bottom. That isn't among the levels above, since the state at a charge of −1 misses being stable by 0.28 eV where it comes nearest. In that state, with one unpaired electron and 55% of the atoms' spin on one O, it has 3 O at 2.16 to 2.60 Å, 2 La at 2.33 Å and 2 In at 2.46 to 2.62 Å. Stiff modes rule the phonons' mean energy, so the Huang–Rhys factor is a lower bound. By these energies so much of what the capture frees goes to phonons that it would hardly give light, so its peak and width are only for information. In our tests in GaN, this method's emission peaks were 0.15 to 0.9 eV too low.", "That near the valence-band top, and at so high a charge, (+2/+1) may not lie in the gap at all, given the error of the correction for the cell's size.", "O₂ is taken as no richer than at 1000 K and 1 bar, and all else is at 0 K. With the Fermi level less than 0.75 eV below the conduction-band bottom its energy is below zero, so it would form until it had pushed the Fermi level back.", "The level (+2/+1) lies inside r²SCAN's own valence band, and would leave the gap if it moved with that edge to HSE06's. By this method, the last hole at a charge of +2 is bound hardly more deeply, if at all, than one that traps itself in the perfect crystal, which gains 0.24 eV with its self-interaction avoided. So it may belong or pass to the host, and that charge may not be stable. Each charge's spin was chosen in PBEsol, at a k-point that splits degenerate levels, so a higher one may be the true one. Only its likeliest places were calculated, so a lower one may have been missed. Only the nearest neighbours are listed, so longer bonds may be left out. HSE06 often makes so wide a gap too narrow, by a few tenths of an eV or, in the widest, by over 2 eV, so levels may lie further from one edge or both than is given, and one just inside the true gap may be missed. The edges' error also passes into the formation energies of charged states, and of those with a shallow or localised carrier.", "The remaining notes are on the crystal's structure and ground state.", "Only estimates put some other structures of this formula higher, so one may still be lower. They rest partly on a stored DFT result in our DFT code's r²SCAN, and partly on structures that a learned potential relaxed, and DFT didn't."]}, "run_times": {"this_property": ["Our DFT code, r²SCAN single point, 7 runs: from 11 s (20 atoms, 36 k-points) to 67 s (81 atoms, 1 k-point, spin-polarised, charged cell) on 4 vCPUs (Intel Xeon), summing to 4.1 min.", "Our DFT code, HSE06 single point with band energies (20 atoms, 24 k-points, bands at 2 k-points): 52 s on 16 vCPUs (AMD EPYC).", "Our DFT code, r²SCAN single point with band energies (20 atoms, 64 k-points, bands at 4 k-points): 9 s on 4 vCPUs (AMD EPYC 9R45).", "Our DFT code, r²SCAN DFPT Γ-point phonons, permittivity and Born charges with their ground state (20 atoms, 36 k-points, further k-points of its own for the field's response): 1.9 min on 4 vCPUs (AMD EPYC 9R45).", "pydefect, finite-size charge corrections, 17 runs: 2 to 4 s each on 4 vCPUs (AMD EPYC), summing to 43 s.", "Its runs, timed or not, include those on the perfect crystal, and any on an element, but not those behind its hull of competing phases."]}}